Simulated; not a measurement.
{"formula": "CaHfV2O8", "space_group": "I-4m2", "property": "refractive index and optical absorption", "method": {"name": "r²SCAN by independent particles, moved to HSE06's gap, without excitons, local fields, phonons or spin–orbit coupling", "program": "dft", "known_error": "In our tests on 54 crystals with direct gaps over 1.2 eV, it missed the refractive index measured below the gap by 3% on average, while Abbe numbers were about a quarter too high, and absorption near the edge was often only half the measured."}, "notes": ["The onsets share the error of HSE06's gap. In our tests on 35 oxides of early transition metals to which it gave over 4 eV, HSE06's gap was always wider than the measured one, mostly an edge of absorption, by 1.0 eV on average.", "The remaining notes are on the crystal's structure and ground state.", "In our tests on thirteen oxides of pentavalent V, the gap in r²SCAN was from 13% narrower than the measured one to 30% wider, and more often wider."], "values": {"refractive_index_at_long_wavelengths": 2.1, "electronic_permittivity": 4.42, "refractive_index_at_589_nm": 2.16, "refractive_index_at_589_nm_by_polarisation": {"across c": 2.1, "along c": 2.29}, "birefringence_at_long_wavelengths": 0.181, "birefringence_at_589_nm": 0.196, "abbe_number": 25, "onset_of_direct_absorption_at_1_per_μm_eV": 4.46, "onset_above_band_gap_eV": 0.37, "onset_of_direct_absorption_at_10_per_μm_eV": 4.94, "direct_absorption_at_589_nm_per_μm": 0, "efficiency_of_an_ideal_solar_cell_0.5_μm_thick_by_direct_absorption_percent": 0.0}, "structure": {"cell": {"a": 6.985, "c": 6.128}, "sites": [["Ca", "2a", 0, 0, 0], ["Hf", "2c", 0, 0.5, 0.25], ["V", "2b", 0, 0, 0.5], ["V", "2d", 0, 0.5, 0.75], ["O", "8i", 0.1978, 0, 0.6646], ["O", "8i", 0.3219, 0, 0.06]], "relaxed_in": "r²SCAN", "starting_structure": "a calculated one from the Alexandria database"}, "ground_state": {"method": "r²SCAN", "program": "dft", "energy_above_hull_meV_per_atom": 5, "magnetic_order": "none"}, "notes_on_the_results": {"notes": ["Every transition is moved up by 1.11 eV, which makes the least direct gap 4.09 eV, as in HSE06. That is also its band gap.", "The transition across r²SCAN's least direct gap, at Γ, is forbidden or nearly so: its Kane energy 2|p|²/m is under 0.01 eV. The first transition at that point whose mean Kane energy is 1 eV or more lies 0.58 eV higher.", "Direct absorption that is under 1 per μm, but can still matter in a thick piece, begins at the least direct gap of 4.09 eV.", "Some polarisation reaches 1 per μm at 4.35 eV, and at 4.62 eV all of them do, a spread of 0.26 eV. By axis, it is first reached at 4.35 eV across c and 4.62 eV along c.", "Up to 11 eV, the mean ε₂, smoothed by 0.1 eV, has peaks of 6.5 at 5.4 eV, 6.3 at 8.2 eV and 5.5 at 9.6 eV."]}, "run_times": {"this_property": ["HSE06 single point with band energies (12 atoms, 4×4×4 k-mesh, bands at 1 k-point): 29 s on 16 vCPUs (AMD EPYC).", "r²SCAN single point with independent-particle optics, 2 runs (12 atoms, 5×5×5 k-mesh): 17 s (1 k-point for the optics, 39 empty bands) and 2.1 min (54 empty bands, k·p interpolation between the k-points) on 4 vCPUs (AMD EPYC).", "Together these used 17 vCPU-minutes."]}}